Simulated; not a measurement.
{"formula": "Sc4CoRh2Zn", "space_group": "R-3m", "property": "plasma frequency and Fermi velocity", "method": {"name": "r²SCAN", "program": "The DFT code and BoltzTraP2 26.3.1", "known_error": "In our tests on 28 metals, its plasma frequencies missed the measured ones by 13% in the median and were mostly too high, most of all in the magnets Fe and FeSn, at 1.7 and 2.6 times the measured."}, "notes": ["BoltzTraP2 interpolated the bands from 4717 irreducible k-points. The sums over the Fermi surface are at 300 K, without spin–orbit coupling, averaged over magnetic domains. The plasma frequency is Drude's, unscreened. All electrons are taken to have one mean free path λ, which isn't calculated. Correlations that make electrons heavier are left out.", "These are the figures of the magnetic order that is given, and can change much with that order.", "The remaining notes are on the crystal's structure and ground state.", "r²SCAN puts the magnetic metals Cr, Fe and Co too low in energy beside many of their compounds, so one that has been made can seem unstable, most of all where that element is among its competing phases.", "r²SCAN can give a metal moments that are too large, or that the real one lacks, and can choose the wrong order."], "values": {"plasma_frequency_eV": 2.77, "rms_fermi_velocity_1e5_m_per_s": 3.67, "resistivity_times_mean_free_path_1e-16_ohm_m2": 25.0, "lowest_plasma_frequency_eV": 2.41, "highest_plasma_frequency_eV": 2.94, "resistivity_times_mean_free_path_along_best_axis_1e-16_ohm_m2": 22.3, "resistivity_times_mean_free_path_along_worst_axis_1e-16_ohm_m2": 33.1}, "structure": {"cell": {"a": 4.559, "c": 22.402}, "sites": [["Sc", "6c", 0, 0, 0.1213], ["Sc", "6c", 0, 0, 0.3721], ["Co", "3a", 0, 0, 0], ["Rh", "6c", 0, 0, 0.2496], ["Zn", "3b", 0, 0, 0.5]], "relaxed_in": "r²SCAN", "starting_structure": "a calculated one from the Alexandria database"}, "ground_state": {"method": "r²SCAN", "program": "dft", "energy_above_hull_meV_per_atom": 43, "magnetic_order": "antiferromagnetic"}, "notes_on_the_results": {"notes": ["The plasma frequency is 2.94 eV in the ab plane and 2.41 along c, with a root mean square of 2.77. On their own k-mesh, these sums have 0.37 states per eV and atom at the Fermi level.", "The resistivity times λ is 22.3 × 10⁻¹⁶ Ω m² in the ab plane and 33.1 along c, with a harmonic mean of 25.0."]}, "run_times": {"this_property": ["r²SCAN single point with band energies, 22 runs (16 atoms, 384 k-points, spin-polarised): from 48 s to 3.5 min (both of those: bands at 472 k-points) on 16 vCPUs, summing to 37 min.", "BoltzTraP2, band interpolation and Boltzmann transport, 4 runs (16 atoms, 16 bands): from 4 s (80 irreducible k-points) to 16 s (1,690 irreducible k-points) on 4 vCPUs (Intel Xeon), summing to 30 s.", "BoltzTraP2, band interpolation and Boltzmann transport (16 atoms, 16 bands, 4,717 irreducible k-points): 54 s on 32 vCPUs (Intel Xeon).", "Together these used 10 vCPU-hours."]}}